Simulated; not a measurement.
{"formula": "Y3IrO6", "space_group": "R-3", "property": "point defect", "of": {"defect": "interstitial Y"}, "method": {"name": "HSE06 supercell at one k-point, with the atoms held where r²SCAN left them after a search in PBEsol, and corrected for its size", "program": "VASP 6.6.1, with our DFT code for the band gap and the permittivities, and pydefect 0.10.1 for the correction", "known_error": "This sort of defect wasn't checked systematically, but donors' levels deeper than 0.1 eV were 0.3 eV from measured ones on average, and anion vacancies' 0.5 eV."}, "notes": ["Charges from +3 to −1 were calculated, in a supercell of 60 atoms whose images lie 9.7 Å apart. There, at one mean-value k-point, away from Γ, VASP relaxed 13 defect structures with PBEsol, and then, with r²SCAN, the best at each charge that the defect held. A relaxation stops, often at its first step in the second functional, once it is predicted to gain under 4 meV more in the first or 8 meV in the second, and that gain is counted. One that runs out of steps may have up to 50 meV left. The size correction (after Kumagai and Oba) uses a static permittivity of 13.2 to 13.6 by axis.", "Each charge's spin was chosen at a k-point that splits degenerate levels, and in PBEsol unless another came close there, so a higher one may be the true one. Only its likeliest places were calculated, so a lower one may have been missed. Only the nearest neighbours are listed, so longer bonds may be left out.", "The remaining notes are on the crystal's structure and ground state.", "In our tests on compounds of Rh, Ir, Pd, Pt or Au with oxygen or a halogen, the gap in r²SCAN was typically 30 to 50% narrower than HSE06's, which may itself be too wide.", "With spin–orbit coupling a gap in r²SCAN is usually too narrow, so it needn't be nearer the real one than the gap without."], "caution": "Some of these results are doubtful; see the notes after them.", "structure": {"cell": {"a": 9.669, "c": 9.996}, "sites": [["Y", "18f", 0.0464, 0.267, 0.1865], ["Ir", "3a", 0, 0, 0], ["Ir", "3b", 0, 0, 0.5], ["O", "18f", 0.0305, 0.197, 0.8939], ["O", "18f", 0.0366, 0.2094, 0.4017]], "relaxed_in": "r²SCAN", "starting_structure": "a calculated one from the Alexandria database"}, "values": {"host_band_gap_eV": 3.85, "stable_charges": [2, 1, 0, -1], "transition_levels": [{"charges": "+2/+1", "above_valence_band_eV": 0.62, "below_conduction_band_eV": 3.23}, {"charges": "+1/0", "above_valence_band_eV": 0.84, "below_conduction_band_eV": 3.02}, {"charges": "0/-1", "above_valence_band_eV": 1.5, "below_conduction_band_eV": 2.35}]}, "ground_state": {"method": "r²SCAN", "program": "our DFT code", "energy_above_hull_meV_per_atom": 78, "magnetic_order": "none"}, "notes_on_the_results": {"notes": ["VASP then ran HSE06 on five of the defect's structures and on the perfect cell, with the atoms held. Those are the states that were stable in r²SCAN or might become so, and the hybrid hasn't tested any other charge. The valence-band top is the perfect cell's highest level, moved by r²SCAN's step from its k-point to the true top, and the gap of 3.9 eV is HSE06's by our DFT code. These values leave out spin–orbit coupling, which narrows the ground state's gap by 0.21 eV.", "As the Fermi level rises through the gap, the defect's charge goes from +2 to +1, then 0, then −1. (+2/+1) lies 0.62 eV above the valence-band top and 3.23 eV below the conduction-band bottom. (+1/0) lies 0.84 eV above the valence-band top and 3.02 eV below the conduction-band bottom. (0/−1) lies 1.50 eV above the valence-band top and 2.35 eV below the conduction-band bottom.", "Counting from the valence-band top, the study from r²SCAN's energies, in the same gap, has (+3/+2) at 0.18 eV; (+2/+1) at 0.64 eV; (+1/0) at 0.89 eV; (0/−1) at 1.49 eV.", "At a charge of +2, with one unpaired electron and 69% of the atoms' spin on one Ir, it has 6 O at 2.16 to 2.56 Å, and one Ir atom has moved 1.2 Å away from it. At a charge of +1, it has 5 O at 2.16 to 2.50 Å, and one Ir atom has moved 1.3 Å away from it. At a charge of 0, with one unpaired electron and 79% of the atoms' spin on one Ir, it has 4 O at 2.15 to 2.56 Å, and one Ir atom has moved 1.5 Å away from it. At a charge of −1, it has 4 O at 2.14 to 2.36 Å and 1 Ir at 2.50 Å, and one Ir atom has moved 1.8 Å away from it.", "At a charge of +3, HSE06 leaves a force of 1.4 eV/Å, net of any in the perfect cell, on an atom of a localised state that misses being stable by 0.30 eV, so that state might gain up to some tenths of an eV by relaxing.", "At a charge of −1 at least one starting structure didn't settle, or rearranged the whole cell, and is left out.", "The charge +1 is stable by only 0.11 eV, which is within this method's error, so it may not be stable at all. In the study in r²SCAN, the last hole at a charge of +2 is bound hardly more deeply, if at all, than one that traps itself in the perfect crystal, which gains 0.64 eV with its self-interaction avoided. So it may belong or pass to the host, and that charge may not be stable. In such a compound of Ir, HSE06's gap may be too wide as well as too narrow, and the levels' depths err with it."]}, "run_times": {"this_property": ["Our DFT code, r²SCAN single point (20 atoms, 54 k-points): 11 s on 4 vCPUs (Intel Xeon 6975P-C).", "Our DFT code, HSE06 single point with band energies (20 atoms, 54 k-points, bands at 1 k-point): 72 s on 16 vCPUs (AMD EPYC).", "Our DFT code, r²SCAN single point with band energies (20 atoms, 81 k-points, bands at 4 k-points): 7 s on 4 vCPUs (AMD EPYC).", "Our DFT code, r²SCAN DFPT Γ-point phonons, permittivity and Born charges with their ground state (20 atoms, 54 k-points, further k-points of its own for the field's response): 2.7 min on 4 vCPUs (Intel Xeon 6975P-C).", "pydefect, finite-size charge corrections, 19 runs: 2 to 3 s each on 4 vCPUs (AMD EPYC), summing to 44 s.", "Its runs, timed or not, include those on the perfect crystal, and the semilocal search for the defect's structures."]}}